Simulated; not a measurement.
{"film": "amorphous In₂O₃ (in cells of 150 atoms)", "defect": "one H in an oxygen vacancy", "series": "Single H atoms in oxygen vacancies in amorphous In₂O₃ (in cells of 150 atoms), from site to site", "method": "Plane-wave PAW DFT in our DFT code, at the one k-point (¼, ¼, ¼) and at the film's own fixed lattice. r²SCAN found the structures, with the middle of a smooth cutoff at 330 eV in the searches and then at 540 eV. HSE06, DD-PBE0 and HISS are single points at those structures, at 510 eV. DD-PBE0 has 1/ε∞ = 0.238 of exact exchange, by the film's calculated ε∞, and HISS is a double range-separated hybrid. An even number of electrons was relaxed without spin, and then tested for a lower magnetic state in r²SCAN, but in the hybrids only at saddles with a narrow gap. \"HSE06, relaxed\" is no single point, but has each structure converged again in HSE06. At each charge DFT relaxed starting structures about the site, and for a full shell that stayed there a learned potential proposed more. The lowest form at the site was taken, which needn't be the lowest in the cell. Where hops were searched, it then settled, step by step, into any lower minimum that it reaches with its electrons kept, either over less than 0.2 eV or, if that minimum is no hop away, by a way no higher than its lowest hop. Values are for the settled form unless they say otherwise. Only forms with the H on metal were searched, and a hydroxyl beside trapped electrons may lie lower, as one did by 1.1 eV in r²SCAN in a cell of amorphous SnO₂. Further electrons count as the defect's if a metal within 4.2 Å of the H has a good share of them, so their trap may be a new bond beside it. Some starts at −1 moved metals, an O or the H by 1 to 3 Å to make room for one, and how fast such a form arises is unknown. The learned potential followed up only the first round of those starts, and only where that gave a new or lower form. A formation energy has the Fermi level at the conduction edge, counts O from ½O₂ and H from ½H₂ at rest, and has Kumagai and Oba's correction for a charge's images. A level (q/q′) is the Fermi level at which those charges tie. Levels are counted from the same method's conduction edge in the perfect cell, with its atoms at rest, so a negative one is in the gap and a positive one in the band. That edge is at Γ, from a 2×2×2 mesh. Electrons that spread over more than a quarter of the atoms are the band's, and give no value. Atoms' shares and charges, lengths and harmonic wavenumbers are r²SCAN's. A free energy adds the ideal gas and three modes for each atom that comes or goes, and no other change in the film's vibrations or edges. To see whether the glass itself had relaxed, each full shell's form was undone, with any missing O put back in the best of up to 25 holes. A form one hop away wasn't, and may include such a gain. It's the end of one of the lowest few hops, and others may end lower. A metal counts as bonded to O and to H within 2.65 and 2.45 Å for In. A bond to O is broken or made if it passes that by 0.15 Å on both sides. Coordinates are in Å from the O, the vacant site, the H or the middle of two H.", "film's_making": "The film is modelled by 6 cubic and periodic cells of 150 atoms, with no surface and no hydrogen of their own. They're fully oxidised (In at +3), so no cation dopes them, and they have no carriers. A learned potential cooled each from a melt, at 30 K/ps from 1,900 to 700 K, at no pressure. 6 more of this film's cells were dropped for beginning to crystallise. r²SCAN relaxed the cells to zero pressure, though a cube keeps a shear stress, mostly of 1 to 2 GPa, and aged them: it put a vacancy (neutral, and +2) or a proton at each O, or a hydride beside each metal atom, relaxed, undid that and relaxed again, and kept forms that were over 0.04 eV lower with no O–O or metal–metal bond. A wider search can still find lower ones. A sputtered or ALD film isn't made so, and its structure may differ.", "known_errors": "A random sample of defects was repeated, across some tens of amorphous oxides of In or Sn with various other cations. At the same structures, 34 r²SCAN levels differed in VASP by 0.03 eV, and 70 formation energies by 0.05 (root mean squares; 2 and 4% of the gap). From each method's conduction edge, 136 levels lay on average 0.53 eV higher in r²SCAN than in the RPA with G₀W₀'s edge, and 0.38 higher in HSE06 (20 and 14% of G₀W₀'s gap). DD-PBE0's and HISS's differed from the RPA's by 2 and 4% of it (root mean squares), though their gaps are 19 and 23% wider. None of those was a one-electron level, or that of a hydroxyl's own search. The following tests are of the same methods in amorphous In–Ga–Zn oxides, and not in this film. At 34 sites r²SCAN's search was repeated with twice the effort and another seed. Of their 60 forms, 49 kept their energy within 0.05 eV. Seven came out lower, by up to 0.4 eV (about 30% of r²SCAN's gap), and four higher, by up to 0.75. Forms in five compositions were relaxed again in cells eight times as large, in r²SCAN at the lower cutoff and with no new search. Some bare vacancies then gave their electrons to the band, and fell by 0.4 to 1.5 eV (30% of r²SCAN's gap or more), so the small cell can hold forms that a film wouldn't. They were all three neutral ones whose filled level lay within 0.3 eV of the conduction edge, three of 13 from there to 0.7, and seven of nine at +1 within 0.6, but none of 13 deeper forms. With electrons kept at the defect, 39 levels moved by 0.05 eV (root mean square; 4% of that gap), and 81 formation energies by 0.06, but 20 others, in which more than five atoms move over 0.5 Å, by 0.18 (15%). Those tests were made before starts that rearrange the film were added at −1. With about twice the starts, that form's energy then stayed within 0.05 eV at 11 of 16 sites, fell at two, by up to 0.7 eV (about half of r²SCAN's gap), and rose at three, by up to 0.5. In cells eight times as large, 20 forms with two electrons trapped beside one H were relaxed again too. Five of the nine whose filled level lay over r²SCAN's conduction edge or within 0.3 eV of it gave them to the band, but none of 11 deeper ones. With their electrons kept, their levels moved by 0.05 eV (root mean square; 3% of r²SCAN's gap).", "lab_check": "Nothing that this method gives for defects in this film has been checked against measurements. Against six measured amorphous oxides with Sn or Mg, HSE06's gaps were on average 31% too narrow, and HISS's and DD-PBE0's 12 and 15% off (root mean squares). What follows is of the same method in oxides of In, Ga and Zn alone. We found no measured thermodynamic level or formation energy of this defect in an amorphous film, so those and their trends with composition are unchecked. In crystalline ZnO, r²SCAN makes H on an O site a shallow donor, as is observed. Five of hydrogen's harmonic wavenumbers in crystalline ZnO and In₂O₃ were 5.3% from measured ones in r²SCAN (root mean square, with the stretches' anharmonicity taken out), which just misses our bar of 5%. This defect's two were 8% low and 5% high. HSE06's gap of amorphous InGaZnO₄ is 21% under measured ones, and DD-PBE0's and HISS's are 8 to 9% over.", "cell": {"atoms": "In60 O90", "side_Å": 12.61, "film's_density_g/cm³": 7.01}, "site": "cell 2, site 137 (In3), an O that was chosen at random, apart from its cell's others", "that_O_in_the_perfect_film": {"its_metals_(and_how_many_O_each_has)": "In at 2.10 Å (6 O), In at 2.12 Å (5 O), In at 2.18 Å (5 O)", "Bader_charge_e": -1.28, "electron's_potential_energy_over_the_mean_at_O_eV": -0.25, "atoms_within_3.5_Å_xyz": "O 0.00 0.00 0.00; In 0.39 0.84 1.89; In 1.53 -0.11 -1.46; In -2.11 -0.54 0.00; In -0.81 2.48 -0.96; O -1.86 0.05 2.07; O 0.95 1.81 -1.90; O 0.12 2.81 0.95; O -1.59 -2.16 -1.28; O -2.64 1.35 -0.91; O 1.27 -0.83 2.98; O 2.02 -2.15 -1.66"}, "cell's_gap_eV": {"r²SCAN": 0.78, "HSE06": 1.74, "DD-PBE0": 2.32, "HISS": 2.67, "HSE06, relaxed": 1.84}, "calculated_static_permittivity_in_the_correction": 16.6, "charges": [{"charge": "+1", "starting_structures": "28", "hydrogen_is": "H on metal", "hydrogen": [{"nearest_O_Å": 2.786, "its_metals": "In at 1.92 Å (5 O), In at 1.95 Å (4 O)", "Bader_charge_e": -0.46}], "from_the_chosen_site_Å": 0.71, "film's_change": {"furthest_move": "In by 0.46 Å", "bonds_broken": "1 In–O", "bonds_made": "1 In–O"}, "atoms_within_3.5_Å_xyz": "H 0.00 0.00 0.00; In -0.16 0.94 1.67; In 0.96 0.03 -1.69; O 0.12 1.82 -2.10; O -2.35 0.11 1.73; O 0.63 -0.74 2.79; O -0.54 2.84 0.67; O 1.34 -2.01 -1.87; In -3.07 -0.43 -0.20; O 2.46 -1.64 1.04; O -2.22 -1.87 -1.47; O 1.90 1.77 2.00; In -1.55 2.69 -1.22; In 0.73 -2.67 1.93; O -0.52 -3.33 0.47", "H's_wavenumbers_cm⁻¹": [1367, 766, 572], "formation_energy_eV": {"r²SCAN": 2.81, "HSE06": 2.72, "DD-PBE0": 2.98, "HISS": 3.3, "HSE06, relaxed": 2.75}, "of_which_the_images'_correction_in_r²SCAN_eV": 0.1, "a_lower_form_one_hop_away": {"hop": "H moves among the metals", "barrier_in_r²SCAN_eV": 0.54, "formation_energy_eV": {"r²SCAN": 2.39, "HSE06": 2.33, "DD-PBE0": 2.59, "HISS": 3.0, "HSE06, relaxed": 2.36}}, "to_add_for_a_free_energy_eV": {"for its O, against 0.2 bar of O₂": {"100 °C": -0.37}, "for its H, against 0.05 bar of H₂": {"100 °C": 0.28}, "note": "Those two gases can't be in equilibrium together. In H₂, water sets a far lower potential for O, which wasn't calculated."}}, {"charge": "0", "starting_structures": "5, of which 4 gave electrons to the conduction band", "hydrogen_is": "H on metal", "hydrogen": [{"nearest_O_Å": 2.38, "its_metals": "In at 1.85 Å (4 O), In at 2.06 Å (5 O), In at 2.34 Å (4 O)", "Bader_charge_e": -0.47}], "trapped_electrons": {"of_the_highest_filled_level": "In with 4 O has 19% (and gains 0.36 e), In with 4 O has 13% (and gains 0.27 e)", "closest_of_those_metals": "In–In at 3.21 Å, against 3.38 in the perfect film"}, "from_the_chosen_site_Å": 1.1, "film's_change": {"furthest_move": "O by 3.00 Å", "move_over_0.5_Å": "3 O", "bonds_broken": "3 In–O", "bonds_made": "5 In–O"}, "trapped_electrons'_Kohn–Sham_level_eV": {"r²SCAN": 0.0, "HSE06": -0.43, "DD-PBE0": -0.99, "HISS": -0.96, "HSE06, relaxed": -0.43}, "formation_energy_eV": {"r²SCAN": 5.49, "HSE06": 5.35, "DD-PBE0": 5.35, "HISS": 5.84, "HSE06, relaxed": 5.35}}, {"charge": "−1", "starting_structures": "66, of which 53 gave electrons to the conduction band", "hydrogen_is": "H on metal", "hydrogen": [{"nearest_O_Å": 2.505, "its_metals": "In at 1.81 Å (5 O), In at 2.19 Å (4 O)", "Bader_charge_e": -0.46}], "trapped_electrons": {"of_the_highest_filled_level": "In with 4 O has 27% (and gains 0.81 e), In with 5 O has 8% (and gains 0.19 e)", "closest_of_those_metals": "In–In at 2.92 Å, against 3.38 in the perfect film"}, "from_the_chosen_site_Å": 0.42, "film's_change": {"furthest_move": "O by 0.86 Å", "move_over_0.5_Å": "1 O", "bonds_made": "2 In–O"}, "atoms_within_3.5_Å_xyz": "H 0.00 0.00 0.00; In 0.54 0.73 1.57; In -2.06 -0.69 -0.29; O -1.77 -0.14 1.77; In 1.65 -0.46 -1.86; O 0.27 2.71 0.61; In -0.67 2.41 -1.31; O 1.06 1.55 -2.12; O -2.43 1.19 -1.22; O -1.43 -2.24 -1.56; O 1.45 -0.99 2.62", "H's_wavenumbers_cm⁻¹": [1390, 767, 535], "trapped_electrons'_Kohn–Sham_level_eV": {"r²SCAN": 0.43, "HSE06": 0.07, "DD-PBE0": -0.49, "HISS": -0.29, "HSE06, relaxed": -0.14}, "formation_energy_eV": {"r²SCAN": 4.91, "HSE06": 4.61, "DD-PBE0": 4.35, "HISS": 4.72, "HSE06, relaxed": 4.5}, "of_which_the_images'_correction_in_r²SCAN_eV": 0.04, "to_add_for_a_free_energy_eV": {"for its O, against 0.2 bar of O₂": {"100 °C": -0.37}, "for its H, against 0.05 bar of H₂": {"100 °C": 0.28}, "note": "Those two gases can't be in equilibrium together. In H₂, water sets a far lower potential for O, which wasn't calculated."}}], "level_(+1/−1)_from_the_conduction_edge_eV": {"r²SCAN": 1.05, "HSE06": 0.95, "DD-PBE0": 0.69, "HISS": 0.71, "HSE06, relaxed": 0.88}, "that_level_with_the_lower_forms_one_hop_away_eV": {"r²SCAN": 1.26, "HSE06": 1.14, "DD-PBE0": 0.88, "HISS": 0.86, "HSE06, relaxed": 1.07}, "stable_charge_at_the_conduction_edge,_before_any_hop": {"r²SCAN": "+1", "HSE06": "+1", "DD-PBE0": "+1", "HISS": "+1", "HSE06, relaxed": "+1"}, "those_methods_agree_on_it": true, "formation_energy_of_this_site's_vacancy_with_no_H,_before_any_settling_elsewhere,_by_charge_eV": {"0": {"r²SCAN": 3.51, "HSE06": 3.22, "DD-PBE0": 3.22, "HISS": 3.62, "HSE06, relaxed": 3.18}}, "energy_of_filling_it_from_H₂,_for_each_H,_with_electrons_at_the_conduction_edge_eV": {"from charge 0 to +1": {"r²SCAN": -0.69, "HSE06": -0.5, "DD-PBE0": -0.24, "HISS": -0.32, "HSE06, relaxed": -0.43}}, "notes": ["At charge 0, in r²SCAN, HSE06 and relaxed HSE06, the highest filled level lies over the conduction edge or within 0.6 eV of it, so in a larger cell the band may take its electrons.", "At charge 0, the program warns of unconfirmed_state in HSE06, DD-PBE0, HISS and relaxed HSE06.", "At charge 0, the form given is a separate and much higher structure, and not the lowest charge's form with one electron fewer, so no level is taken from it.", "At charge −1, in r²SCAN, HSE06, HISS and relaxed HSE06, the highest filled level lies over the conduction edge or within 0.3 eV of it, so in a larger cell the band may take its electrons."], "note_on_the_runs": "A run of rough relaxations has up to four, with the time of all and the steps of the longest.", "run_times": ["rough r²SCAN relaxations of a search, in our DFT code, 34 runs (150 atoms): 46 to 767 s each on 4 vCPUs (AMD EPYC, Intel Xeon).", "relaxations with a learned potential, and not DFT, 2 runs (150 atoms): 6 s each on one shared H100.", "r²SCAN relaxation and single point, in our DFT code, 4 runs (150 atoms): 163 to 317 s each on 8 vCPUs (AMD EPYC, Intel Xeon).", "single points in HSE06, DD-PBE0, HISS, with the search for lower states, in our DFT code, 3 runs (150 atoms): 635 to 5,810 s each on 16 vCPUs (AMD EPYC, Intel Xeon).", "HSE06 relaxation and single point, in our DFT code, 3 runs (150 atoms): 392 to 2,566 s each on 16 vCPUs (AMD EPYC, Intel Xeon).", "r²SCAN force constants by finite differences, in our DFT code, 3 runs (150 atoms): 167 to 478 s each on 8 vCPUs (AMD EPYC, Intel Xeon).", "the molecule O₂ in each method, in our DFT code (2 atoms): 202 s on 8 vCPUs (AMD EPYC).", "the molecule H₂ in each method, in our DFT code (2 atoms): 105 s on 8 vCPUs (AMD EPYC).", "single points in HSE06, DD-PBE0, HISS, with the search for lower states, in our DFT code (150 atoms): 45 s on one H100.", "HSE06 relaxation and single point, in our DFT code (150 atoms): 25 s on one H100.", "single points in r²SCAN, HSE06, DD-PBE0, HISS, with the search for lower states, in our DFT code (150 atoms): 3,987 s on 32 vCPUs (Intel Xeon).", "single points in HSE06, with the search for lower states, in our DFT code (150 atoms): 543 s on 32 vCPUs (AMD EPYC)."]}